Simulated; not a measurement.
{"formula": "CaY", "space_group": "P-3m1", "property": "relaxed structure and formation energy", "method": {"name": "r²SCAN", "program": "dft", "known_error": "On alloys and other crystals with few anions or none in our tests, it missed measured formation enthalpies by 0.05 eV per atom and volumes by 1.5% on average. Its competing phases and elements may have used any of our builds. Put on one zero, their energies agreed within 0.13 meV per atom in nine of ten, but about one magnetic run in fifty ended in another state."}, "notes": ["A learned potential took the relaxation's first steps, and DFT finished it. No distortion of lower symmetry was looked for, except any that an order of spins or orbitals brings, so the crystal may be unstable against one.", "The hull is built from a list of measured and predicted phases of these elements, in the same method. Most of those were relaxed by a learned potential and then loosely by DFT, which in a few left the potential's cell as it was.", "In our tests the cohesive energies of 22 transition metals missed by 0.4 eV per atom on average, and a compound carries its elements' errors in proportion.", "The states at the Fermi level are averaged over about 0.1 eV.", "The formation energy is relative to fcc Ca and hcp Y (ferromagnetic in r²SCAN, unlike the real metal; the moments lower that metal by about 40 meV per Y atom).", "r²SCAN can give a metal moments that are too large, or that the real one lacks, and can choose the wrong order."], "structure": {"cell": {"a": 3.739, "c": 12.321}, "sites": [["Ca", "2d", "1/3", "2/3", 0.1352], ["Y", "2d", "1/3", "2/3", 0.6146]], "relaxed_in": "r²SCAN", "before_relaxation": {"source": "a calculated one from the Alexandria database", "space_group": "P-3m1", "cell": {"a": 3.71, "c": 12.263}, "sites": [["Ca", "2d", "1/3", "2/3", 0.1355], ["Y", "2d", "1/3", "2/3", 0.6122]]}}, "values": {"formation_energy_eV_per_atom": 0.043, "energy_above_hull_meV_per_atom": 43, "cohesive_energy_eV_per_atom": 3.06, "band_gap_eV": 0.0, "states_at_fermi_level_per_eV_per_atom": 0.75, "unenhanced_sommerfeld_coefficient_mJ_per_K2_per_mol_of_atoms": 1.77, "density_g_per_cm3": 2.87, "volume_Å3_per_atom": 37.29, "magnetic_order": "ferromagnetic", "kind_of_order_is_decided_in_this_method": true, "net_moment_μB_per_formula_unit": 0.67, "dimensions_of_bonding": 3, "is_polar": false, "nearest_neighbours_Å": {"Y–Y": 3.55, "Ca–Ca": 3.74}, "neighbours": {"Ca": "9 Ca (6 at 3.74 and 3 at 3.97 Å) and 3 Y at 3.76 Å [anticuboctahedron]", "Y": "9 Y (3 at 3.55 and 6 at 3.74 Å) and 3 Ca at 3.76 Å [anticuboctahedron]"}, "lowest_mixture_of_other_formulas": [{"formula": "Ca", "share_of_atoms": 0.5}, {"formula": "Y", "share_of_atoms": 0.5}], "energy_above_that_mixture_meV_per_atom": 43}, "notes_on_the_results": {"notes": ["Another structure of this formula, one from Alexandria in space group R-3m, lies 3 meV per atom above the crystal, which counts as a tie, and has nearly the same volume."]}, "run_times": {"relaxation_and_ground_state": ["The learned potential PET-MAD, first guess at the structure, which DFT may not use (4 atoms): 8 s on 4 vCPUs (Intel Xeon).", "r²SCAN single point, 9 runs: from 9 s (4 atoms, 225 k-points, light settings) to 48 s (4 atoms, 576 k-points, spin-polarised, light settings) on 4 vCPUs (Intel Xeon), summing to 3.7 min.", "r²SCAN single point, 5 runs (spin-polarised, light settings): from 9 s (8 atoms, 150 k-points) to 25 s (16 atoms, 144 k-points) on 16 vCPUs, summing to 92 s.", "r²SCAN relaxation, 4 runs (spin-polarised): from 8 s (4 atoms, 300 k-points, 5 steps) to 65 s (8 atoms, 900 k-points, 4 steps) on 16 vCPUs, summing to 2.3 min.", "r²SCAN single point with band energies (4 atoms, 1,800 k-points, bands at 184 k-points, spin-polarised): 40 s on 16 vCPUs (Intel Xeon).", "Together these used 87 vCPU-minutes."]}}